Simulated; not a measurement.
{"formula": "Ni2IrTe6", "space_group": "C2/m", "property": "orbital make-up of the electronic states", "method": {"name": "r²SCAN+rVV10, with Löwdin's projections of the states", "program": "our DFT code", "known_error": "In our tests on 61 crystals, our DFT code and VASP agreed within 0.05 eV on a centre and 1 point on a share nine times in ten, but another choice of orbitals often changes a share by 10 to 60% of itself, and typically moves a centre by 0.1 eV, or by 0.3 for an early metal's d and 0.7 for a metal's p."}, "notes": ["Our DFT code projects the states on free atoms' orbitals, made orthogonal by Löwdin's method, and our own script averages over energy, so counts and shares are approximate.", "A shell's centre is the mean energy of the middle 80% of its filled states, over all its element's atoms, and its marks are the means around their 10% and 90% points. Its count includes its share of the bonds, so a formally empty shell has one too.", "Energies are from the Fermi level, and states are counted down to −12 eV, or −17 for Te 5s and Te 5p. A shell may have gaps between its marks, so its centre is a mean and needn't be a level. Weight in a distant band can pull a mark far out, and the centre too.", "Densities of states are of both spins, and are converged to about 5%, except beside narrow peaks and in dips. Those at the Fermi level are averaged over about 0.1 eV, so beside a steep edge they take in its tail.", "The rest of the states lies in shells that aren't named, such as most elements' outer s, or in no orbital, as between the atoms. Most metals' empty p shells aren't projected on, so their neighbours' counts and shares take in part of that weight.", "These states are calculated without spin–orbit coupling, which would split Ir 5d and Te 5p."], "structure": {"cell": {"a": 20.226, "b": 3.906, "c": 5.317, "beta": 90.69}, "sites": [["Ni", "4i", 0.3321, 0, 0.0053], ["Ir", "2a", 0, 0, 0], ["Te", "4i", 0.1148, 0, 0.2378], ["Te", "4i", 0.2208, 0, 0.7606], ["Te", "4i", 0.4449, 0, 0.2605]], "relaxed_in": "r²SCAN+rVV10", "starting_structure": "a calculated one from the Alexandria database"}, "values": {"filled_shells": {"Ni 3d": {"electrons_per_atom": 8.8, "centre_eV": -2.56, "lower_mark_eV": -4.0, "upper_mark_eV": -1.6}, "Ir 5d": {"electrons_per_atom": 8.1, "centre_eV": -3.0, "lower_mark_eV": -5.4, "upper_mark_eV": -1.2}, "Te 5s": {"electrons_per_atom": 1.9, "centre_eV": -11.79, "lower_mark_eV": -13.2, "upper_mark_eV": -7.4}, "Te 5p": {"electrons_per_atom": 4.1, "centre_eV": -3.62, "lower_mark_eV": -6.2, "upper_mark_eV": -0.9}}, "states_at_the_fermi_level_per_eV_per_atom": 0.32, "mean_states_per_eV_per_atom_in_ranges_from_the_fermi_level": {"−1.5 to 0 eV": 0.6, "−0.3 to 0 eV": 0.33, "0 to 0.3 eV": 0.42, "0 to 1.5 eV": 0.55}, "shares_at_the_fermi_level_percent": {"Te 5p": 64, "Ni 3d": 22, "Ir 5d": 7, "Te 5s": 3, "the rest": 4}, "states_at_the_fermi_level_per_eV_per_atom_of_its_element": {"Ni 3d": 0.32, "Ir 5d": 0.2, "Te 5s": 0.016, "Te 5p": 0.31}}, "ground_state": {"method": "r²SCAN+rVV10", "program": "our DFT code", "energy_above_hull_meV_per_atom": 3, "magnetic_order": "none"}, "notes_on_the_results": {"notes": ["Within 1.5 eV of the Fermi level the density of states, per eV and atom and averaged over about 0.1 eV, is highest (0.98) at −1.35 eV. Within 1.5 eV of the Fermi level it is lowest (0.30) at −0.05 eV."]}, "run_times": {"this_property": ["Our DFT code, r²SCAN+rVV10 single point with density of states (9 atoms, 567 k-points, 3,757-point k-mesh for the density of states): 1.7 min on 16 vCPUs (AMD EPYC)."]}}